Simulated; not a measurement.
{"formula": "Cs3SrMg2Cl9", "space_group": "P-3m1", "property": "effective masses", "method": {"name": "r²SCAN+rVV10 without spin–orbit coupling or phonons, as the bare bands' conductivity masses, averaged over each edge's carriers at 300 K", "program": "The DFT code and BoltzTraP2 26.3.1", "known_error": "In our tests against HSE06 with spin–orbit coupling, r²SCAN's mean masses were 8% off for the electrons of 12 semiconductors and 13% off for the holes of nine, which were mostly too light."}, "notes": ["A carrier's mass is the harmonic mean over directions.", "The distance to the next band is the least at one k-point, among the states within 0.1 eV of the edge.", "Spin–orbit coupling splits a degenerate valence top, and can make the holes' density-of-states mass lighter.", "The remaining notes are on the crystal's structure and ground state.", "The gap of a halide in r²SCAN+rVV10 is typically 25 to 35% too narrow, by our tests."], "values": {"electron_mass_mₑ": 0.41, "electron_masses_by_direction_mₑ": {"in the ab plane": 0.39, "along c": 0.45}, "electron_density_of_states_mass_mₑ": 0.4, "effective_density_of_conduction_states_at_300_K_per_cm3": 6.4e+18, "conduction_bottom_at": "Γ", "distance_to_the_next_conduction_band_eV": 0.8, "hole_mass_mₑ": 2.4, "hole_masses_by_direction_mₑ": {"in the ab plane": 2.3, "along c": 2.7}, "hole_density_of_states_mass_mₑ": 8.5, "effective_density_of_valence_states_at_300_K_per_cm3": 6.3e+20, "valence_top_at": "A", "distance_to_the_next_valence_band_eV": 0.0}, "structure": {"cell": {"a": 7.361, "c": 9.081}, "sites": [["Cs", "1a", 0, 0, 0], ["Cs", "2d", "1/3", "2/3", 0.3286], ["Sr", "1b", 0, 0, 0.5], ["Mg", "2d", "1/3", "2/3", 0.8464], ["Cl", "3e", 0.5, 0, 0], ["Cl", "6i", 0.1766, 0.8234, 0.6842]], "relaxed_in": "r²SCAN+rVV10", "starting_structure": "a calculated one from the Alexandria database"}, "ground_state": {"method": "r²SCAN+rVV10", "program": "dft", "energy_above_hull_meV_per_atom": 13, "magnetic_order": "none"}, "notes_on_the_results": {"notes": ["Three bands meet at the valence top, to within 5 meV."]}, "run_times": {"this_property": ["r²SCAN+rVV10 single point with band energies, 6 runs (15 atoms, 18 k-points): from 7 s (bands at 91 k-points) to 42 s (bands at 256 k-points) on 16 vCPUs, summing to 1.8 min.", "BoltzTraP2, band interpolation and Boltzmann transport (15 atoms, 10 bands, 478 irreducible k-points): 9 s on 4 vCPUs (AMD EPYC).", "Together these used 29 vCPU-minutes."]}}